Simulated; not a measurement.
{"formula": "BaPtZn", "space_group": "Pnma", "property": "Bader charges", "method": {"name": "r²SCAN, with Bader's analysis of the density", "program": "our DFT code", "known_error": "In our tests on over 100 crystals, our DFT code's and VASP's mean charges of an element differed by 0.01 e in the median, and by about 0.3 e at most, in perchlorates, where our DFT code's match a calculation with all the electrons."}, "notes": ["A Bader charge is not an oxidation state: in a salt it's usually smaller, and in an alloy it also counts how the atoms share the space.", "Our own script averages the atoms' charges, and gives any maximum of the density on a bond between two like atoms of a non-metal or metalloid to those atoms.", "Electrons between the atoms, as in an electride, count as an atom's unless the density has a maximum there.", "The values leave out spin–orbit coupling."], "caution": "The crystal's structure or ground state is in some doubt; see the notes after the results.", "structure": {"cell": {"a": 7.571, "b": 4.41, "c": 9.174}, "sites": [["Ba", "4c", 0.0237, 0.25, 0.1875], ["Pt", "4c", 0.2934, 0.25, 0.9162], ["Zn", "4c", 0.1309, 0.25, 0.5425]], "relaxed_in": "r²SCAN", "starting_structure": "a guess, made by putting other elements into a known structure and scaling its cell"}, "values": {"mean_charges_e": {"Ba": 1.24, "Pt": -1.41, "Zn": 0.17}, "mean_basin_volumes_Å3": {"Ba": 26.8, "Pt": 31.4, "Zn": 18.3}}, "ground_state": {"method": "r²SCAN", "program": "our DFT code", "energy_above_hull_meV_per_atom": 51, "magnetic_order": "none"}, "notes_on_the_results": {"notes": ["The remaining notes are on the crystal's structure and ground state.", "The crystal's relaxation moved far from the starting structure.", "The crystal lies 51 meV per atom above another structure of this formula, one from OQMD in space group P6_3/mmc."]}, "run_times": {"this_property": ["Our DFT code, r²SCAN single point with Bader charges (12 atoms, 320 k-points): 24 s on 16 vCPUs (Intel Xeon)."]}}